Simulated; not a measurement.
{"formula": "MgNiPt6", "space_group": "P4/mmm", "property": "magnetic ground state among collinear orders", "method": {"name": "r²SCAN", "program": "dft", "known_error": "On metals of V to Ni other than oxides and halides in our tests, it told rightly whether a magnet has a net moment or is an antiferromagnet in 82 of 96, made strong magnets' net moments 14% too large on average, and gave moments to 13 of 22 that have no magnetic order. Its competing phases and elements may have used any of our builds. Put on one zero, their energies agreed within 0.13 meV per atom in nine of ten, but about one magnetic run in fifty ended in another state."}, "notes": ["The moments are spins alone, and a site's is that within a sphere whose radius is about 0.4 of its atom's shortest bond.", "The values with spin–orbit coupling rest on a further run, with no atom moved and the spins started along c. All the others leave it out.", "Plain r²SCAN's moments in the antiferromagnetic metals that we tested were about right where the measured ones are large, but 1 to 2 μB too high where those are about 2 μB or less. Plain r²SCAN also gives moments, small or large, to many metals that have no magnetic order."], "caution": "Some of these results are doubtful; see the notes after them.", "structure": {"cell": {"a": 3.887, "c": 7.806}, "sites": [["Mg", "1a", 0, 0, 0], ["Ni", "1b", 0, 0, 0.5], ["Pt", "1c", 0.5, 0.5, 0], ["Pt", "1d", 0.5, 0.5, 0.5], ["Pt", "4i", 0, 0.5, 0.2558]], "relaxed_in": "r²SCAN", "starting_structure": "a calculated one from the Alexandria database"}, "values": {"magnetic_order": "antiferromagnetic", "kind_of_order_is_decided_in_this_method": false, "net_moment_μB_per_formula_unit": 0.0, "site_moments_μB": {"Ni": [1.03, -1.03]}, "with_spin_orbit": {"sizes_of_spin_moments_μB": {"Ni": 0.98}}, "without_it_on_the_same_k_points": {"sizes_of_spin_moments_μB": {"Ni": 1.02}}, "list_of_orders_from_another_structure_or_filling": [{"order": "the ground state's order (spins opposed in 3/4 of the Ni–Ni pairs at 3.89 Å and none at 7.80 Å)", "energy_meV_per_magnetic_atom": -24}, {"order": "spins opposed in all of the Ni–Ni pairs at 3.89 Å and all at 7.80 Å", "energy_meV_per_magnetic_atom": -23}, {"order": "spins opposed in all of the Ni–Ni pairs at 3.89 Å and half at 7.80 Å", "energy_meV_per_magnetic_atom": -21}, {"order": "spins opposed in all of the Ni–Ni pairs at 3.89 Å and none at 7.80 Å", "energy_meV_per_magnetic_atom": -15.7}, {"order": "parallel spins", "energy_meV_per_magnetic_atom": 0}]}, "ground_state": {"method": "r²SCAN", "program": "dft", "energy_above_hull_meV_per_atom": 16}, "notes_on_the_results": {"notes": ["By their coarse meshes of k-points, the list's energies can be several meV off.", "The magnetic order is undecided, since the lowest states are too close to rank with confidence. One of them has a net moment of 1.5 μB per formula unit, and the values are for another. Spins are opposed in 3/4 of the Ni–Ni pairs at 3.89 Å and in half at 5.50 Å. The spins form (210) layers 1.7 Å apart, two up and two down.", "This is the lowest state found from nine collinear starts. The list's distances and energies, per Ni, are from rougher runs with fewer k-points, on the structure to which parallel spins first relaxed. With the two compared states relaxed and with the full k-points, this state lies 1.8 meV per Ni below parallel spins. The list leaves out further states, from −15.3 up.", "Parallel spins gain 30 meV per Ni by a distortion that changes the crystal's symmetry, to which an opposed order led, and the comparison allows for that.", "In its magnetic order, a distortion strains the crystal by up to 0.4% and shifts atoms by up to 0.02 Å, which is averaged out in the structure that is given.", "The list is from before parallel spins gained 30 meV per Ni, so its differences hold much of that gain, and aren't couplings of the spins."]}}